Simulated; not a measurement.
{"formula": "K2URuO6", "space_group": "Fm-3m", "property": "Mössbauer parameters", "of": {"nucleus": "99Ru"}, "method": {"name": "r²SCAN", "program": "dft", "known_error": "In our tests its isomer shifts missed 11 measured ones by 0.06 mm/s on average, of a range of 1.9."}, "notes": ["The parameters are for atoms at rest. Velocities are for the γ ray of 89.4 keV. The coupling is eQVzz, for the excited level's tabulated quadrupole moment Q of +231 mb (Stone, IAEA, INDC(NDS)-0833, 2021).", "The hyperfine field rests on the calculated magnetic order, leaves out its orbital and dipolar parts, which can be as large, and isn't given as a value. In our tests on two oxides, with parallel spins, it was 0.9 and 2.9 times the measured one.", "The isomer shift is against Ru metal, from the density at the nucleus by a straight line that is fitted to the measured shifts of 11 sites. Four of those are complex ions, which we calculated in salts of our own choice. We haven't compared this nucleus's calculated couplings with measured ones.", "Spin–orbit coupling is left out, which can move the gradients at and beside U. In our tests it moved some heavy elements' by next to nothing, and Bi's in Bi₂Se₃ by over half.", "The gradients are those of the magnetic state, whose order, uneven filling of the orbitals or slight distortion can give a site a gradient or an asymmetry that the structure's symmetry forbids.", "The gradient at Ru depends on how its open d shell is filled, which spin–orbit coupling, left out here, can change. In our tests on four salts of Fe with nearly degenerate d orbitals, the splittings were mostly 1.6 to 3 times too large.", "The remaining notes are on the crystal's structure and ground state.", "Without a U, r²SCAN can turn an insulating oxide or halide with moments into a metal.", "The magnetic orders were compared without spin–orbit coupling, which is strong on Ru, and can change which is lowest.", "r²SCAN can give a metal moments that are too large, or that the real one lacks, and can choose the wrong order."], "caution": "The crystal's structure or ground state is in some doubt; see the notes after the results.", "structure": {"cell": {"a": 8.151}, "sites": [["K", "8c", 0.25, 0.25, 0.25], ["U", "4a", 0, 0, 0], ["Ru", "4b", 0.5, 0.5, 0.5], ["O", "24e", 0.2562, 0, 0]], "relaxed_in": "r²SCAN", "starting_structure": "a calculated one from the Alexandria database"}, "values": {"sites": {"Ru": {"isomer_shift_mm_per_s": -0.24, "quadrupole_coupling_mm_per_s": 0.63, "Vzz_1e21_V_per_m2": 8.17, "asymmetry": 0, "Vzz_axis": "along ⟨100⟩ (towards a neighbouring O)", "contact_hyperfine_field_T": null}}}, "ground_state": {"method": "r²SCAN", "program": "dft", "energy_above_hull_meV_per_atom": 21, "magnetic_order": "antiferromagnetic"}, "notes_on_the_results": {"notes": ["At Ru the calculation gives a contact hyperfine field of size 34.8 T.", "By Löwdin's projections, Ru's d orbitals hold 6.16 electrons, and dxy + dx²−y² − (dxz + dyz)/2 − dz² is +0.44, with z along the axis of Vzz. These counts move charge from anions to cations, so they compare only between sites with like neighbours, and to about 0.03 electron. A positive imbalance makes Vzz more positive, but uneven p orbitals, which aren't counted, often outweigh it.", "The structure's symmetry would allow no gradient at Ru, but the magnetic order, or a distortion too slight to be shown, breaks that symmetry.", "The remaining notes are on the crystal's structure and ground state.", "The Ru ions lie on a symmetry axis and, by a rough count from the net moment, may have their d level partly filled. Uniform strains that split it led to no clearly lower state, but no run started from a Jahn–Teller distortion that alternates from ion to ion. So r²SCAN could have missed a gap that needs such a distortion, or an order of the orbitals or charges.", "In its magnetic order, a distortion shifts atoms by up to 0.05 Å, which is averaged out in the structure that is given."]}, "run_times": {"this_property": ["r²SCAN single point with electric field gradients, 2 runs (20 atoms, spin-polarised): 43 s (360 k-points) and 1.8 min (720 k-points) on 16 vCPUs (Intel Xeon).", "r²SCAN single point (20 atoms, 360 k-points, spin-polarised): 57 s on 16 vCPUs (Intel Xeon).", "Together these used 55 vCPU-minutes."]}}